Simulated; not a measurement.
{"formula": "C12H13NO6", "space_group": "P-1", "property": "electric field gradients and quadrupole couplings", "method": {"name": "r²SCAN+rVV10", "program": "dft", "known_error": "In our tests on 74 crystals, 83 quadrupole couplings of various elements lay typically 10% from the measured ones, and within 25% four times in five, though small ones can be far off."}, "notes": ["The gradients are for atoms at rest. Vzz is the tensor's principal value of largest size. A coupling is the size of eQVzz/h, for the isotope's tabulated quadrupole moment Q (Stone, IAEA, INDC(NDS)-0833, 2021). A site's number counts its element's sites in the structure's order.", "Our tests had no ²H, and no ¹⁴N in a molecule. Where water or a CH₃, NH₃ or NH₄ group turns, a measured coupling is an average, and can be far smaller.", "The remaining notes are on the crystal's structure and ground state.", "In a crystal of molecules, the gap in r²SCAN+rVV10 was typically 35 to 45% narrower than by G₀W₀ in our tests."], "caution": "Some of these results are doubtful; see the notes after them.", "structure": {"cell": {"a": 6.537, "b": 8.942, "c": 10.817, "alpha": 93.1, "beta": 108.5, "gamma": 107.26}, "sites": [["C", "2i", 0.0398, 0.3009, 0.2941], ["C", "2i", 0.0608, 0.8232, 0.1295], ["C", "2i", 0.1871, 0.7297, 0.0797], ["C", "2i", 0.2043, 0.9083, 0.2702], ["C", "2i", 0.2541, 0.4211, 0.2981], ["C", "2i", 0.3334, 0.364, 0.6908], ["C", "2i", 0.3473, 0.563, 0.3871], ["C", "2i", 0.3618, 0.3864, 0.213], ["C", "2i", 0.421, 0.833, 0.0918], ["C", "2i", 0.4297, 0.5052, 0.7807], ["C", "2i", 0.4405, 0.0059, 0.2811], ["C", "2i", 0.4446, 0.3296, 0.6082], ["H", "2i", 0.0277, 0.9105, 0.0657], ["H", "2i", 0.1043, 0.2566, 0.8749], ["H", "2i", 0.0963, 0.6734, 0.9769], ["H", "2i", 0.1285, 0.9859, 0.3072], ["H", "2i", 0.1889, 0.7479, 0.6275], ["H", "2i", 0.1696, 0.2809, 0.683], ["H", "2i", 0.2079, 0.6354, 0.1385], ["H", "2i", 0.2234, 0.8217, 0.3375], ["H", "2i", 0.2632, 0.5857, 0.4541], ["H", "2i", 0.2855, 0.2754, 0.1446], ["H", "2i", 0.3112, 0.964, 0.8014], ["H", "2i", 0.3988, 0.6352, 0.917], ["H", "2i", 0.4311, 0.1771, 0.4693], ["O", "2i", 0.0448, 0.6618, 0.6176], ["O", "2i", 0.0508, 0.8242, 0.7852], ["O", "2i", 0.3143, 0.5314, 0.8582], ["O", "2i", 0.3416, 0.1899, 0.5249], ["O", "2i", 0.4417, 0.8754, 0.633], ["O", "2i", 0.4762, 0.1897, 0.9806], ["N", "2i", 0.4721, 0.0374, 0.8082]], "relaxed_in": "r²SCAN+rVV10", "starting_structure": "a measured one from the Crystallography Open Database"}, "values": {"sites": {"C1": {"Vzz_1e21_V_per_m2": 3.71, "asymmetry": 0.85}, "C2": {"Vzz_1e21_V_per_m2": -1.19, "asymmetry": 0.86}, "C3": {"Vzz_1e21_V_per_m2": 1.04, "asymmetry": 0.8}, "C4": {"Vzz_1e21_V_per_m2": 1.06, "asymmetry": 0.85}, "C5": {"Vzz_1e21_V_per_m2": 2.1, "asymmetry": 0.71}, "C6": {"Vzz_1e21_V_per_m2": 1.43, "asymmetry": 0.27}, "C7": {"Vzz_1e21_V_per_m2": 1.57, "asymmetry": 0.09}, "C8": {"Vzz_1e21_V_per_m2": 1.6, "asymmetry": 0.08}, "C9": {"Vzz_1e21_V_per_m2": 4.29, "asymmetry": 0.69}, "C10": {"Vzz_1e21_V_per_m2": -3.46, "asymmetry": 0.2}, "C11": {"Vzz_1e21_V_per_m2": 4.37, "asymmetry": 0.6}, "C12": {"Vzz_1e21_V_per_m2": -3.49, "asymmetry": 0.12}, "H1": {"Vzz_1e21_V_per_m2": 2.74, "asymmetry": 0.02, "isotope": "2H", "quadrupole_coupling_size_MHz": 0.19, "highest_NQR_line_MHz": 0.143}, "H2": {"Vzz_1e21_V_per_m2": 2.74, "asymmetry": 0.04, "isotope": "2H", "quadrupole_coupling_size_MHz": 0.19, "highest_NQR_line_MHz": 0.144}, "H3": {"Vzz_1e21_V_per_m2": 2.77, "asymmetry": 0.05, "isotope": "2H", "quadrupole_coupling_size_MHz": 0.191, "highest_NQR_line_MHz": 0.146}, "H4": {"Vzz_1e21_V_per_m2": 2.7, "asymmetry": 0.06, "isotope": "2H", "quadrupole_coupling_size_MHz": 0.187, "highest_NQR_line_MHz": 0.143}, "H5": {"Vzz_1e21_V_per_m2": 2.87, "asymmetry": 0.15, "isotope": "2H", "quadrupole_coupling_size_MHz": 0.198, "highest_NQR_line_MHz": 0.156}, "H6": {"Vzz_1e21_V_per_m2": 2.96, "asymmetry": 0.07, "isotope": "2H", "quadrupole_coupling_size_MHz": 0.205, "highest_NQR_line_MHz": 0.157}, "H7": {"Vzz_1e21_V_per_m2": 2.65, "asymmetry": 0.02, "isotope": "2H", "quadrupole_coupling_size_MHz": 0.183, "highest_NQR_line_MHz": 0.138}, "H8": {"Vzz_1e21_V_per_m2": 2.68, "asymmetry": 0.03, "isotope": "2H", "quadrupole_coupling_size_MHz": 0.185, "highest_NQR_line_MHz": 0.14}, "H9": {"Vzz_1e21_V_per_m2": 2.88, "asymmetry": 0.08, "isotope": "2H", "quadrupole_coupling_size_MHz": 0.199, "highest_NQR_line_MHz": 0.153}, "H10": {"Vzz_1e21_V_per_m2": 2.89, "asymmetry": 0.07, "isotope": "2H", "quadrupole_coupling_size_MHz": 0.2, "highest_NQR_line_MHz": 0.153}, "H11": {"Vzz_1e21_V_per_m2": 2.45, "asymmetry": 0.2, "isotope": "2H", "quadrupole_coupling_size_MHz": 0.17, "highest_NQR_line_MHz": 0.136}, "H12": {"Vzz_1e21_V_per_m2": 2.96, "asymmetry": 0.18, "isotope": "2H", "quadrupole_coupling_size_MHz": 0.205, "highest_NQR_line_MHz": 0.163}, "H13": {"Vzz_1e21_V_per_m2": 3.1, "asymmetry": 0.16, "isotope": "2H", "quadrupole_coupling_size_MHz": 0.214, "highest_NQR_line_MHz": 0.169}, "O1": {"Vzz_1e21_V_per_m2": 13.1, "asymmetry": 0.28, "isotope": "17O", "quadrupole_coupling_size_MHz": 8.11, "highest_NQR_line_MHz": 2.4}, "O2": {"Vzz_1e21_V_per_m2": -13.4, "asymmetry": 0.33, "isotope": "17O", "quadrupole_coupling_size_MHz": 8.32, "highest_NQR_line_MHz": 2.45}, "O3": {"Vzz_1e21_V_per_m2": 14.8, "asymmetry": 0.63, "isotope": "17O", "quadrupole_coupling_size_MHz": 9.14, "highest_NQR_line_MHz": 2.57}, "O4": {"Vzz_1e21_V_per_m2": 14.8, "asymmetry": 0.61, "isotope": "17O", "quadrupole_coupling_size_MHz": 9.14, "highest_NQR_line_MHz": 2.58}, "O5": {"Vzz_1e21_V_per_m2": -13.0, "asymmetry": 0.46, "isotope": "17O", "quadrupole_coupling_size_MHz": 8.02, "highest_NQR_line_MHz": 2.31}, "O6": {"Vzz_1e21_V_per_m2": -14.8, "asymmetry": 0.12, "isotope": "17O", "quadrupole_coupling_size_MHz": 9.17, "highest_NQR_line_MHz": 2.74}, "N": {"Vzz_1e21_V_per_m2": -4.82, "asymmetry": 0.6, "Vzz_axis": "at 89° to the line to its nearest atom, an H", "isotope": "14N", "quadrupole_coupling_size_MHz": 2.38, "highest_NQR_line_MHz": 2.14}}}, "ground_state": {"method": "r²SCAN+rVV10", "program": "dft", "energy_above_hull_meV_per_atom": 159, "magnetic_order": "none"}, "notes_on_the_results": {"notes": ["By Löwdin's projections, N's p orbital along the axis of Vzz holds 1.52 electrons, and the two across it 1.26 each on average. These counts move charge from anions to cations, so they compare only between sites with like neighbours, and to about 0.03 electron. In our tests such counts followed large changes of a gradient, but not always those of about 10%.", "Where the asymmetry is near 1, Vzz's sign and axis say little."]}, "run_times": {"this_property": ["r²SCAN+rVV10 single point with electric field gradients (64 atoms, 72 k-points): 37 s on 16 vCPUs (Intel Xeon).", "r²SCAN+rVV10 single point (64 atoms, 72 k-points): 38 s on 16 vCPUs (AMD EPYC).", "Together these used 20 vCPU-minutes."]}}